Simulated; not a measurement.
{"formula": "YHfPt4Si2", "space_group": "Amm2", "property": "relaxed structure and formation energy", "method": {"name": "r²SCAN", "program": "our DFT code", "known_error": "On alloys and other crystals with few anions or none in our tests, it missed measured formation enthalpies by 0.05 eV per atom and volumes by 1.5% on average. Its competing phases and elements may have used any of our builds. Put on one zero, their energies agreed within 0.13 meV per atom in nine of ten, but about one magnetic run in fifty ended in another state."}, "notes": ["A learned potential took the relaxation's first steps, and DFT finished it. No distortion of lower symmetry was looked for, except any that an order of spins or orbitals brings, so the crystal may be unstable against one.", "The values with spin–orbit coupling rest on a further run, with no atom moved. All the others leave it out. In our tests on six compounds, our DFT code and VASP differed by 0.01 eV per atom on average in the coupling's effect on the formation energy.", "The hull is built from a list of measured and predicted phases of these elements, in the same method. Most of those were relaxed by a learned potential and then loosely by DFT, which in a few left the potential's cell as it was.", "In our tests the cohesive energies of 22 transition metals missed by 0.4 eV per atom on average, and a compound carries its elements' errors in proportion.", "The states at the Fermi level are averaged over about 0.1 eV.", "A label such as Pt1 counts that element's sites, in the structure's order.", "The formation energy is relative to hcp Y (ferromagnetic in r²SCAN, unlike the real metal; the moments lower that metal by about 40 meV per Y atom), hcp Hf, fcc Pt and diamond Si.", "Our list of phases has no other structure of this formula, so none was compared."], "values": {"formation_energy_eV_per_atom": -1.155, "energy_above_hull_meV_per_atom": 29, "cohesive_energy_eV_per_atom": 6.47, "band_gap_eV": 0.0, "states_at_fermi_level_per_eV_per_atom": 0.28, "unenhanced_sommerfeld_coefficient_mJ_per_K2_per_mol_of_atoms": 0.65, "density_g_per_cm3": 13.85, "volume_Å3_per_atom": 16.55, "magnetic_order": "none", "formation_energy_with_spin_orbit_eV_per_atom": -1.136, "band_gap_with_spin_orbit_eV": 0.0, "states_at_fermi_level_with_spin_orbit_per_eV_per_atom": 0.28, "dimensions_of_bonding": 3, "is_polar": true, "nearest_neighbours_Å": {"Pt–Si": 2.41, "Hf–Si": 2.79, "Y–Si": 2.8}, "neighbours": {"Y": "3 Si (1 at 2.80 and 2 at 2.87 Å), 10 Pt (4 at 2.98, 4 at 3.09 and 2 at 3.31 Å) and 2 Hf at 3.64 Å", "Hf": "3 Si (1 at 2.79 and 2 at 2.88 Å), 10 Pt (4 at 2.94, 4 at 3.06 and 2 at 3.29 Å) and 2 Y at 3.64 Å", "Pt1": "3 Si (1 at 2.41 and 2 at 2.56 Å), 4 Pt (1 at 2.86, 1 at 2.87 and 2 at 2.96 Å), 2 Hf at 2.94 Å and 3 Y (2 at 3.09 and 1 at 3.31 Å)", "Pt2": "3 Si (1 at 2.46 and 2 at 2.52 Å), 4 Pt (1 at 2.75, 1 at 2.86 and 2 at 2.96 Å), 2 Y at 2.98 Å and 3 Hf (2 at 3.06 and 1 at 3.29 Å)", "Si1": "6 Pt (2 at 2.46 and 4 at 2.56 Å) and 3 Y (1 at 2.80 and 2 at 2.87 Å)", "Si2": "6 Pt (2 at 2.41 and 4 at 2.52 Å) and 3 Hf (1 at 2.79 and 2 at 2.88 Å)"}, "shortest_distances_of_other_pairs_Å": {"Y–Y": 3.87, "Hf–Hf": 3.87, "Si–Si": 3.87}, "lowest_mixture_of_other_formulas": [{"formula": "YPt2Si2", "space_group": "P4/nmm", "share_of_atoms": 0.375, "formation_energy_eV_per_atom": -1.167, "structure_is_from": "the Materials Project"}, {"formula": "HfPt3", "space_group": "P6_3/mmc", "share_of_atoms": 0.3, "formation_energy_eV_per_atom": -1.15, "structure_is_from": "the Materials Project"}, {"formula": "Y2Pt3Si2", "space_group": "Pbam", "share_of_atoms": 0.175, "formation_energy_eV_per_atom": -1.297, "structure_is_by_analogy": true}, {"formula": "HfPtSi", "space_group": "Pnma", "share_of_atoms": 0.15, "formation_energy_eV_per_atom": -1.163, "structure_is_from": "the Materials Project"}], "energy_above_that_mixture_meV_per_atom": 29}, "structure": {"cell": {"a": 6.951, "b": 3.869, "c": 9.845}, "sites": [["Y", "2a", 0, 0, 0], ["Hf", "2b", 0.5, 0, 0.1109], ["Pt", "4c", 0.2065, 0, 0.697], ["Pt", "4c", 0.3025, 0, 0.4148], ["Si", "2a", 0, 0, 0.2846], ["Si", "2b", 0.5, 0, 0.8279]], "relaxed_in": "r²SCAN", "before_relaxation": {"source": "a calculated one from the Open Quantum Materials Database", "space_group": "Amm2", "cell": {"a": 7.017, "b": 3.86, "c": 9.919}, "sites": [["Y", "2a", 0, 0, 0], ["Hf", "2b", 0.5, 0, 0.1084], ["Pt", "4c", 0.2061, 0, 0.6954], ["Pt", "4c", 0.3032, 0, 0.4152], ["Si", "2a", 0, 0, 0.2841], ["Si", "2b", 0.5, 0, 0.8259]]}}, "notes_on_the_results": {"notes": ["No lower state came from starting with parallel spins."]}, "run_times": {"relaxation_and_ground_state": ["The learned potential PET-MAD, first guess at the structure, which DFT may not use (8 atoms): 11 s on 4 vCPUs (AMD EPYC).", "Our DFT code, r²SCAN single point, 5 runs (8 atoms): from 19 s (72 k-points, spin-polarised) to 59 s (750 k-points) on 4 vCPUs (AMD EPYC), summing to 3.0 min.", "Our DFT code, r²SCAN relaxation, 2 runs (8 atoms): 13 s (288 k-points, 6 steps) and 18 s (750 k-points, 4 steps) on 16 vCPUs (AMD EPYC).", "Our DFT code, r²SCAN single point with band energies (8 atoms, 320 k-points, bands at 295 k-points): 18 s on 16 vCPUs (AMD EPYC).", "Our DFT code, r²SCAN single point with density of states (8 atoms, 144 k-points, 1,152-point k-mesh for the density of states): 31 s on 4 vCPUs (Intel Xeon).", "Our DFT code, r²SCAN+SOC single point with density of states (8 atoms, 144 k-points, 1,152-point k-mesh for the density of states): 33 s on 16 vCPUs (AMD EPYC).", "Together these used 36 vCPU-minutes."]}}